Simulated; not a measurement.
{"material": "amorphous Ir₃₉Ti₃₃Zr₂₈", "nominal_atomic_percent": {"Ir": 39.0, "Ti": 33.0, "Zr": 28.0}, "how_its_cells_were_made": "The learned potential PET-MAD-S 1.6 cooled 6 melts of about 100 atoms (starting temperature 2300 to 2700 K) at 18 to 21 K/ps, with its pressure corrected to DFT's, to 45% of their starting temperature, and then to 300 K in a few ps. VASP, in r²SCAN at one k-point, without spin, then relaxed each glass's atoms and volume at 0 K. So fast a quench leaves more disorder than a real glass has, and the composition may really crystallise or unmix.", "cell": "Number 4 of 6. One cell's values scatter about the glass's.", "atoms_in_the_cell": {"Ir": 40, "Ti": 34, "Zr": 29}, "structure": {"method": "A learned potential's quench, relaxed in r²SCAN by VASP.", "cubic_cell_side_angstrom": 12.213, "positions_angstrom": {"Ir": [[6.45, 2.33, 10.09], [5.2, 10.39, 11.14], [8.16, 7.4, 9.91], [8.7, 3.64, 6.16], [4.97, 2.94, 2.02], [4.11, 8.49, 3.2], [10.13, 0.61, 9.23], [9.98, 8.61, 11.91], [10.23, 12.06, 4.87], [0.17, 11.95, 7.67], [8.29, 0.03, 2.52], [4.61, 6.04, 4.91], [8.42, 8.25, 4.1], [8.56, 5.38, 3.24], [10.23, 1.88, 1.24], [11.18, 4.14, 7.67], [6.22, 10.2, 3.15], [10.58, 8.45, 7.05], [9.25, 4.47, 0.56], [1.9, 3.66, 1.66], [0.9, 6.4, 1.38], [2.56, 11.37, 11.87], [3.05, 0.56, 3.98], [10.09, 4.72, 10.16], [2.68, 10.85, 7.18], [11.23, 9.87, 1.84], [0.29, 8.05, 4.99], [5.34, 5.9, 0.19], [1.96, 3.77, 8.56], [7.17, 10.78, 7.17], [9.2, 9.93, 9.33], [4.89, 1.98, 5.99], [6.13, 8.54, 0.98], [1.26, 11.58, 2.22], [11.03, 4.24, 4.63], [1.11, 3.66, 5.88], [7.44, 6.25, 5.66], [1.14, 7.68, 9.95], [4.63, 8.88, 7.49], [4.56, 4.92, 9.68]], "Ti": [[2.94, 1.37, 1.46], [11.2, 4.32, 2.19], [4.5, 0.67, 11.21], [8.25, 8.5, 6.96], [11.12, 6.34, 11.93], [4.06, 2.5, 8.95], [8.97, 2.79, 8.55], [10.03, 6.53, 5.22], [3.53, 4.4, 6.56], [2.19, 2.72, 11.07], [4.71, 3.45, 11.86], [12.11, 3.74, 12.07], [10.8, 7.79, 9.51], [7.67, 9.42, 11.4], [10.97, 12.11, 2.58], [6.93, 4.5, 1.59], [6.46, 6.99, 3.01], [9.63, 2.35, 11.11], [6.57, 11.31, 0.78], [7.98, 10.79, 4.76], [11.98, 2.35, 9.42], [5.55, 7.47, 10.62], [6.39, 9.4, 9.08], [10.61, 9.52, 4.33], [5.99, 8.49, 5.34], [8.1, 6.85, 0.47], [9.9, 11.12, 7.16], [0.3, 5.24, 9.71], [3.73, 10.82, 2.18], [8.56, 9.52, 1.95], [11.57, 10.76, 9.82], [3.32, 3.06, 4.06], [6.33, 3.54, 7.59], [1.38, 8.62, 2.77]], "Zr": [[2.49, 5.7, 11.53], [5.93, 6.48, 7.78], [7.55, 1.14, 6.37], [9.6, 11.51, 12.09], [9.16, 2.5, 3.65], [0.53, 2.14, 3.48], [0.15, 0.71, 12.18], [3.01, 6.7, 8.47], [7.34, 4.78, 10.55], [0.38, 6.17, 6.92], [2.27, 1.42, 6.57], [4.68, 11.11, 5.35], [5.82, 0.86, 3.32], [4.86, 12.03, 8.24], [9.01, 5.78, 7.89], [0.75, 9.21, 7.6], [7.58, 0.0, 9.81], [3.11, 9.62, 9.78], [3.79, 5.69, 2.34], [0.86, 11.17, 4.87], [10.68, 7.24, 2.39], [2.93, 8.14, 5.52], [3.45, 8.4, 0.5], [7.36, 1.85, 0.52], [1.21, 5.49, 3.92], [2.02, 0.34, 9.49], [11.01, 1.83, 6.37], [0.62, 9.3, 12.09], [6.26, 3.98, 4.57]]}}, "density": {"method": "The volume that VASP's r²SCAN gave after the learned potential's quench.", "known_error": "Against 31 measured amorphous metals it was 3% high on average, and its root-mean-square error in a change was 9%.", "g_per_cm3": 10.9}, "resistivity": {"method": "Calculated by the Kubo–Greenwood formula, in r²SCAN without spin, by our plane-wave PAW DFT code, at 500 eV on a shifted 3×3×3 mesh. The formula's delta function is broadened to a half-width of 0.1 eV at 1/e of its height. The conductivity is averaged over the axes. The structure is VASP's relaxed one, with no thermal motion, so the temperature enters only by the Fermi function. Spin–orbit coupling, localisation beyond the cell, and a real sample's impurities, voids and surfaces are left out.", "known_error": "It narrowly missed our bar on 93 measured amorphous metals with under 40% of Mn, Fe and Co. It was about 10% low on average, and the root-mean-square error of the logarithm was 26% (32% among films), against 53% for one constant. By a split made afterwards, the 71 that are based on transition metals give 21% against 28%, with 83% of clearly different pairs in the right order, where our bar is 85%. All ten that measure over 300 µΩ cm came out at 0.4 to 0.7 of that. Only one of the 93 held nitrogen, and none was a boride or phosphide of an early transition metal.", "at_300_k_microohm_cm": 190.0, "at_other_broadenings_microohm_cm": {"0.05 eV": 206.0, "0.2 eV": 191.0, "0.4 eV": 188.0}, "notes_on_the_results": {"cautions": ["Among the checked alloys that were calculated at 100 to 200 µΩ cm, one constant did as well as this method (22%), so a small difference from another such alloy may not be real."]}}, "density_of_states": {"method": "Our sums over the same levels, in r²SCAN without spin, by our plane-wave PAW DFT code, each broadened by exp(−x²/s²) with s = 0.15 eV, and counting both spins.", "known_error": "It wasn't checked against measurements. A measured Sommerfeld coefficient is larger than the bare one, by the electrons' coupling to vibrations and spins.", "at_the_fermi_level_per_ev_and_atom": 0.82}, "run_times": ["r²SCAN ground state and Kubo–Greenwood sums in our DFT code (103 atoms): 412 s on 16 vCPUs (AMD EPYC)."]}